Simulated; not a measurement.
{"formula": "NiRhGe2", "space_group": "Pmn2_1", "property": "Bader charges", "method": {"name": "r²SCAN, with Bader's analysis of the density", "program": "our DFT code", "known_error": "In our tests on over 100 crystals, our DFT code's and VASP's mean charges of an element differed by 0.01 e in the median, and by about 0.3 e at most, in perchlorates, where our DFT code's match a calculation with all the electrons."}, "notes": ["Sites are numbered by element in the order of the structure's list, and are given only where an element's atoms differ by 0.05 e or more.", "A Bader charge is not an oxidation state: in a salt it's usually smaller, and in an alloy it also counts how the atoms share the space.", "Our own script averages the atoms' charges, and gives any maximum of the density on a bond between two like atoms of a non-metal or metalloid to those atoms.", "Electrons between the atoms, as in an electride, count as an atom's unless the density has a maximum there."], "values": {"mean_charges_e": {"Ni": -0.08, "Rh": -0.52, "Ge": 0.3}, "charges_of_unlike_sites_e": {"Ge1": 0.33, "Ge2": 0.27}, "mean_basin_volumes_Å3": {"Ni": 12.1, "Rh": 16.5, "Ge": 14.3}}, "structure": {"cell": {"a": 3.475, "b": 5.402, "c": 6.106}, "sites": [["Ni", "2a", 0, 0.2478, 0], ["Rh", "2a", 0, 0.7453, 0.1059], ["Ge", "2a", 0, 0.056, 0.3839], ["Ge", "2a", 0, 0.5647, 0.722]], "relaxed_in": "r²SCAN", "starting_structure": "a calculated one from the Open Quantum Materials Database"}, "ground_state": {"method": "r²SCAN", "program": "our DFT code", "energy_above_hull_meV_per_atom": 0, "magnetic_order": "none"}, "run_times": {"this_property": ["Our DFT code, r²SCAN single point with Bader charges (8 atoms, 756 k-points): 78 s on 4 vCPUs (AMD EPYC)."]}}